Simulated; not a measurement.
{"formula": "Ho6Ni2Sn", "space_group": "Immm", "property": "surface energy and work function", "of": {"face": "(1 0 1)", "termination": "half a plane of Sn, with HoNi at 0.88 Å beneath it as cut"}, "method": {"name": "r²SCAN on a slab", "program": "our DFT code", "known_error": "In our r²SCAN tests, work functions were 0.2 eV too low on average and up to 0.7 (37 faces of 16 crystals), and five elements' mean surface energies within 21% of measurement; compounds' are untested."}, "notes": ["The slab has no spin, so any moment that Ni would take up at the face is left out.", "The surface stress is rough: in our test on one face of a metal, it went from 0.8 to 1.9 N/m with the mesh and the thickness.", "The cut leaves half of one plane on each side, and a face that ends in a whole plane can have very different values.", "The cut breaks 18.3 Ho–Ho (3.48 to 3.71 Å), 9.1 Ho–Sn (3.34 to 3.61 Å), 6.1 Ho–Ni (2.86 Å) and 1.5 Ni–Ni (2.51 Å) bonds per nm², for the two new faces together.", "The slab is bare and stoichiometric. A learned potential (PET-OMat) chose its cut and starting positions, from which r²SCAN relaxed it. A reconstruction may have been missed, and no other thickness was tried.", "The values leave out spin–orbit coupling.", "The remaining notes are on the crystal's structure and ground state.", "Ho is calculated as trivalent, with its 4f electrons held in the core, so their moment and levels are left out. Its PAW file is pslibrary's, regenerated with an added f projector that was set by agreement with VASP.", "The ground state's values with spin–orbit coupling are our DFT code's without it, plus the changes that VASP finds in r²SCAN, since our DFT code can't add it with our PAW files that hold 4f electrons in the core."], "values": {"surface_energy_J_per_m2": 1.13, "work_function_eV": 3.59, "tensile_surface_stress_averaged_over_directions_N_per_m": -0.1, "outer_atoms_move_out_from_slab_middle_A": {"Sn": -0.35}}, "structure": {"cell": {"a": 9.222, "b": 9.633, "c": 10.031}, "sites": [["Ho", "8l", 0, 0.2939, 0.2296], ["Ho", "8m", 0.191, 0, 0.1737], ["Ho", "8n", 0.2949, 0.3189, 0], ["Ni", "4g", 0, 0.1464, 0], ["Ni", "4i", 0, 0, 0.3748], ["Sn", "2b", 0, 0.5, 0.5], ["Sn", "2d", 0.5, 0, 0.5]], "relaxed_in": "r²SCAN", "starting_structure": "a calculated one from the Materials Project", "slab": {"atoms": 72, "thickness_A": 13.6, "surface_cell": {"a": 8.34, "b": 15.98, "gamma": 80.0}}}, "ground_state": {"method": "r²SCAN", "program": "our DFT code", "energy_above_hull_meV_per_atom": 35, "magnetic_order_without_4f_moments": "none"}, "notes_on_the_results": {"notes": ["Another cut of this face gives 1.18 J/m², as the mean of its two sides.", "The remaining notes are on the crystal's structure and ground state.", "Its lanthanide's own metal may have a lower magnetic order or stacking than we have counted, which could raise the energy above the hull slightly.", "In r²SCAN the crystal came out without moments, but a metal with much Ho can have a lower state with weak 5d moments, as the element has. The crystal's height above the hull, if any, would then be slightly too high."]}, "run_times": {"this_property": ["The learned potential PET-OMat, first guess at the structure, which DFT may not use (18 atoms): 8 s on 4 vCPUs (Intel Xeon).", "The learned potential PET-OMat, screening and relaxations of candidate slabs, 4 runs (at most 112 atoms): from 1.7 min (1 face) to 7.6 min (13 faces) on 16 vCPUs (AMD EPYC), summing to 13 min.", "Our DFT code, r²SCAN relaxation in a fixed cell, 5 runs (cell with vacuum): from 1.9 min (36 atoms, 25 k-points, 5 steps) to 5.3 min (72 atoms, 15 k-points, 7 steps) on 16 vCPUs (AMD EPYC), summing to 16 min.", "Our DFT code, r²SCAN single point, 10 runs: from 49 s (18 atoms, 490 k-points) to 6.4 min (72 atoms, 28 k-points, cell with vacuum) on 16 vCPUs, summing to 24 min.", "Together these used 14 vCPU-hours.", "These runs were for 5 cuts of its faces together."]}}